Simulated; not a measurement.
{"formula": "AgAuGa2O4", "space_group": "P-6m2", "property": "dielectric response", "method": {"name": "r²SCAN perturbation theory, at 0 K", "program": "dft", "known_error": "In our tests against measurements, in r²SCAN, electronic permittivities were typically 5% off (81 crystals)."}, "notes": ["The remaining notes are on the crystal's structure and ground state.", "r²SCAN puts Cu's and Ag's filled d levels too high, so such a compound's gap is typically 0.8 to 1.5 eV too narrow, and can close."], "caution": "Some of these results are doubtful; see the notes after them.", "values": {"static_permittivity": null, "electronic_permittivity": null, "ionic_permittivity": null, "refractive_index": null, "principal_refractive_indices": null, "birefringence": null, "reflectance_below_the_gap": null, "electronic_polarisability_Å3_per_formula_unit": null, "static_permittivity_tensor": null, "electronic_permittivity_tensor": null, "born_charges_e": null, "infrared_active_frequencies_cm-1": null, "permittivity_that_each_adds": null, "other_optical_frequencies_cm-1": null, "highest_polar_longitudinal_frequency_cm-1": null}, "structure": {"cell": {"a": 2.993, "c": 12.372}, "sites": [["Ag", "1a", 0, 0, 0], ["Au", "1d", "1/3", "2/3", 0.5], ["Ga", "2i", "2/3", "1/3", 0.2507], ["O", "2g", 0, 0, 0.1699], ["O", "2h", "1/3", "2/3", 0.3308]], "relaxed_in": "r²SCAN", "starting_structure": "a calculated one from the Open Quantum Materials Database"}, "ground_state": {"method": "r²SCAN", "program": "dft", "energy_above_hull_meV_per_atom": 4, "magnetic_order": "none"}, "notes_on_the_results": {"notes": ["The k-mesh may be coarse for the vibrations. It wasn't refined further, since a small error in their forces would change the static permittivity by under 4%.", "The numbers that follow are only as calculated, and are too unsure to count as results. In r²SCAN the gap is only 0.08 eV, under our limit of 0.1 eV, below which the response to a field may not be converged.", "Electronic permittivity ε∞, with the ions held: 6.99 in the plane of a and b and 5.47 along c, with a mean of 6.48. Well below the gap and above the vibrations, the mean gives a refractive index of 2.546, and the birefringence is 0.306, with the lower index for a field along c.", "Born charges in e, as means over directions: Ag +1.19 (principal values +0.77, +0.77 and +2.03), Au +1.19 (principal values +0.72, +0.72 and +2.13), Ga +3.30, O1 −2.24 (principal values −2.51, −2.11 and −2.11), O2 −2.25 (principal values −2.58, −2.08 and −2.08).", "Static permittivity, with the ions free and the cell held: 12.5 in the plane of a and b and 8.86 along c, with a mean of 11.3. Of the 4.82 that the ions add to the mean permittivity, 2.39 comes from the vibration at 364 cm⁻¹ (kinetic energy 83% O and 17% Ga), 1.17 from that at 390 cm⁻¹ (91% O) and 1.13 from that at 541 cm⁻¹ (84% O and 13% Ga). The polar vibrations' mean frequency, weighted by what each adds and taken over inverse squares, is 375 cm⁻¹. That leaves out those under 91 cm⁻¹, which together add only 0.10.", "Optical vibrations at Γ, without the longitudinal shift, in cm⁻¹: 41 (×2), 58* (×2), 91* (×2), 166*, 210, 282*, 354 (×2), 364* (×2), 369 (×2), 390* (×2), 541*, 659, 676, 705*. Those marked * are infrared-active. The lowest optical vibration's kinetic energy is 71% Ga and 29% O, and the highest one's 96% O. With the field that a long polar wave brings, the highest frequency in any direction is 707 cm⁻¹.", "Spin–orbit coupling closes the gap in r²SCAN, so these values, which leave it out, may be far off."]}, "run_times": {"this_property": ["r²SCAN DFPT Γ-point phonons, permittivity and Born charges with their ground state (8 atoms, 243 k-points, further k-points of its own for the field's response): 29 s on 16 vCPUs (AMD EPYC)."]}}